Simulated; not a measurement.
{"formula": "Rh3In", "space_group": "I4/mmm", "property": "optical response and colour of a metal", "method": {"name": "r²SCAN", "program": "dft", "known_error": "In our tests on 21 metals, its reflectance near 633 nm missed the measured one by 4 percentage points in the median, but by 19 to 28 in copper, TiN and AuAl₂, and in an earlier test by 38 in VN."}, "notes": ["The spectrum is that of independent particles, without local fields or spin–orbit coupling. The free electrons' damping isn't calculated, but taken as 0.1 eV. The transitions between bands are smeared by 0.1 eV, and their lifetimes, which would smooth peaks and dips, are left out.", "A reflectance is a flat surface's at normal incidence, and the colour is that of its mirror reflection in daylight. They and ε are means over polarisations. The film is free-standing and has that mean ε, and the sunlight is AM1.5G. The sphere is far smaller than the wavelength, and a value for a range is a mean over photon energy.", "The lowest plasmon is taken as the first energy at which ε₁ rises through zero with an ε₂ under 2, or under 5 if that zero is sharp. The strongest peak of energy loss can lie far higher. Over 8 eV ε₁ often grazes zero, so the plasmon can be many eV wide, and another zero could have counted. Its energy hasn't been tested against measurement."], "caution": "The crystal's structure or ground state is in some doubt; see the notes after the results.", "structure": {"cell": {"a": 3.956, "c": 7.7}, "sites": [["Rh", "2a", 0, 0, 0], ["Rh", "4d", 0, 0.5, 0.25], ["In", "2b", 0, 0, 0.5]], "relaxed_in": "r²SCAN", "starting_structure": "a calculated one from the Alexandria database"}, "values": {"unscreened_plasma_energy_of_free_electrons_eV": 2.84, "polarisation_of_plasmon_and_onset": "none, as they are those of the mean ε", "lowest_plasmon_eV": 21.04, "interband_onset_eV": null, "reflectance_percent": {"450 nm": 67, "550 nm": 68, "633 nm": 67, "650 nm": 67}, "permittivity_at_633_nm": {"ε1": -9.8, "ε2": 35}, "interband_ε2": {"0.5 eV": 100, "0.75 eV": 77, "1 eV": 65, "1.25 eV": 55, "1.5 eV": 47, "2 eV": 34, "3 eV": 16, "5 eV": 5.9}, "plasmonic_quality_−ε1/ε2_at_633_nm": 0.28, "colour_CIELAB": {"L*": 86, "a*": 1, "b*": 0, "C*": 1}, "sunlight_absorbed_by_an_opaque_piece_percent": 31, "daylight_through_a_10_nm_film_percent": 13, "width_of_hyperbolic_range_eV": 0.0, "absorption_of_a_small_sphere_in_water_um2_per_um3": {"400 to 700 nm": 10, "700 to 1350 nm": 2.7}, "mean_interband_ε2_from_800_to_2500_nm": 66}, "ground_state": {"method": "r²SCAN", "program": "dft", "energy_above_hull_meV_per_atom": 44, "magnetic_order": "none"}, "notes_on_the_results": {"notes": ["The free electrons' plasma energy is 2.84 eV (2.9 across c and 2.8 along c). The mean ε₁ first rises through zero at 0.48 eV, but with an ε₂ of 109 that is too damped to count as a plasmon. The lowest zero that is sharp, or has little loss, is the plasmon at 21.04 eV.", "The mean ε₂ of the transitions between bands is already over 1 at 0.3 eV, the lowest energy that is looked at, so no onset is given. A clear window, in which it stays under 1 just above the plasmon, is looked for only where the plasmon lies under 5 eV.", "At 633 nm, depending on the polarisation, it reflects 66% across c and 70% along c, a contrast of 4 points.", "The absorption of a small sphere of it in water has no strong, clear peak between 0.5 and 5 eV, but rises to 98 μm² per μm³ by 5 eV. The sphere's plasmon needs ε₁ near −3.5 and a small ε₂.", "From 0.92 eV to 1.69 eV, ε₁ is negative for one polarisation and positive for another, and that is the widest of several such stretches. But to count as hyperbolic it has to be larger in size than ε₂ in both, and no such range is 0.05 eV wide. Within that stretch it comes nearest at 1.32 eV, where ε is −20 + 52i across c and 25 + 44i along c.", "The remaining notes are on the crystal's structure and ground state.", "Learned potentials relaxed some other structures of this formula and put them higher, and DFT didn't calculate them, so one may still be lower."]}, "run_times": {"this_property": ["r²SCAN single point with independent-particle optics (4 atoms, 972 k-points, 486-point k-mesh for the optics, 68 bands, k·p interpolation between the k-points): 40 s on 4 vCPUs (AMD EPYC)."]}}